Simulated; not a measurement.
{"formula": "Cs6Ni5F16", "space_group": "Cmce", "property": "refractive index and optical absorption", "method": {"name": "r²SCAN+U by independent particles, moved to HSE06's gap, without excitons, local fields, phonons or spin–orbit coupling", "program": "dft", "known_error": "We have no test on magnets, and in our tests on 54 other crystals with direct gaps over 1.2 eV, it missed the refractive index measured below the gap by 3% on average."}, "notes": ["In a magnet one shift for all transitions is crude, and those within an ion's own shell, which colour many such crystals, are missing.", "The onsets share the error of HSE06's gap. In our tests on 44 magnetic insulators of 3d metals, HSE06 missed the measured gap, mostly an edge of absorption, by 0.7 eV on average, and was usually too wide.", "Coordinates of k are in the reciprocal axes of the conventional cell.", "The remaining notes are on the crystal's structure and ground state.", "In our tests on five chlorides and bromides, the gap in r²SCAN with a U was up to 1.5 eV too narrow. We have tested no fluoride, whose gap may be several eV too narrow.", "r²SCAN+U can choose the wrong magnetic order, or give one to a crystal that really has none."], "values": {"refractive_index_at_long_wavelengths": 1.53, "electronic_permittivity": 2.35, "refractive_index_at_589_nm": 1.54, "refractive_index_at_589_nm_by_polarisation": {"along a": 1.54, "along b": 1.55, "along c": 1.55}, "birefringence_at_long_wavelengths": 0.006, "birefringence_at_589_nm": 0.006, "abbe_number": 76, "onset_of_direct_absorption_at_1_per_μm_eV": 6.27, "onset_above_band_gap_eV": 0.07, "onset_of_direct_absorption_at_10_per_μm_eV": 8.0, "direct_absorption_at_589_nm_per_μm": 0, "efficiency_of_an_ideal_solar_cell_0.5_μm_thick_by_direct_absorption_percent": 0.0}, "structure": {"cell": {"a": 6.186, "b": 14.548, "c": 21.438}, "sites": [["Cs", "8f", 0, 0.0753, 0.322], ["Cs", "8f", 0, 0.1273, 0.8366], ["Cs", "8f", 0, 0.1473, 0.5202], ["Ni", "4a", 0, 0, 0], ["Ni", "8f", 0, 0.1206, 0.0915], ["Ni", "8f", 0, 0.2379, 0.1886], ["F", "8e", 0.25, 0.2339, 0.25], ["F", "8f", 0, 0.0955, 0.1832], ["F", "8f", 0, 0.129, 0.6843], ["F", "8f", 0, 0.139, 0.998], ["F", "16g", 0.2121, 0.2184, 0.1146], ["F", "16g", 0.2147, 0.0204, 0.0687]], "relaxed_in": "r²SCAN+U (U = 2.4 eV on Ni)", "starting_structure": "a calculated one from the Materials Cloud three-dimensional crystals database, as copied in the data set Massive Atomic Diversity"}, "ground_state": {"method": "r²SCAN+U", "program": "dft", "energy_above_hull_meV_per_atom": 3, "magnetic_order": "antiferromagnetic"}, "notes_on_the_results": {"notes": ["Every transition is moved up by 1.16 eV, which makes the least direct gap 6.21 eV, as in HSE06. That is also its band gap, to within 0.02 eV.", "The transition across r²SCAN+U's least direct gap, at the zone-boundary point k = (0, 1, 0), is forbidden or nearly so: its Kane energy 2|p|²/m is under 0.01 eV. The first transition at that point whose mean Kane energy is 1 eV or more lies 2.05 eV higher.", "Some polarisation reaches 1 per μm at 6.25 eV, and at 6.58 eV all of them do, a spread of 0.33 eV. By axis, it is first reached at 6.27 eV along a, 6.58 eV along b and 6.25 eV along c.", "Up to 13 eV, the mean ε₂, smoothed by 0.1 eV, has peaks of 0.26 at 7.1 eV, 0.99 at 8.2 eV and 1.5 at 9.3 eV."]}, "run_times": {"this_property": ["HSE06 single point with band energies (54 atoms, 9 k-points, bands at 3 k-points, spin-polarised): 2.5 min on 32 vCPUs (Intel Xeon).", "r²SCAN+U single point with independent-particle optics (54 atoms, 40 k-points, 20-point k-mesh for the optics, 496 bands, k·p interpolation between the k-points, spin-polarised): 1.9 min on 16 vCPUs (AMD EPYC).", "r²SCAN+U single point with independent-particle optics (54 atoms, 40 k-points, 1 k-point for the optics, 164 empty bands, spin-polarised): 5.8 min on 16 vCPUs (Intel Xeon).", "Together these used 3.4 vCPU-hours."]}}